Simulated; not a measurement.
{"formula": "HfMnCu4", "space_group": "F-43m", "property": "Bader charges", "method": {"name": "r²SCAN, with Bader's analysis of the density", "program": "our DFT code", "known_error": "In our tests on over 100 crystals, our DFT code's and VASP's mean charges of an element differed by 0.01 e in the median, and by about 0.3 e at most, in perchlorates, where our DFT code's match a calculation with all the electrons."}, "notes": ["A Bader charge is not an oxidation state: in a salt it's usually smaller, and in an alloy it also counts how the atoms share the space.", "Our own script averages the atoms' charges, and gives any maximum of the density on a bond between two like atoms of a non-metal or metalloid to those atoms.", "Electrons between the atoms, as in an electride, count as an atom's unless the density has a maximum there.", "The values leave out spin–orbit coupling.", "The remaining notes are on the crystal's structure and ground state.", "r²SCAN can give a metal moments that are too large, or that the real one lacks, and can choose the wrong order."], "caution": "The crystal's structure or ground state is in some doubt; see the notes after the results.", "values": {"mean_charges_e": {"Hf": 1.56, "Mn": 0.46, "Cu": -0.5}, "mean_basin_volumes_Å3": {"Hf": 14.2, "Mn": 13.6, "Cu": 13.5}}, "structure": {"cell": {"a": 6.893}, "sites": [["Hf", "4a", 0, 0, 0], ["Mn", "4c", 0.25, 0.25, 0.25], ["Cu", "16e", 0.6245, 0.6245, 0.6245]], "relaxed_in": "r²SCAN", "starting_structure": "a calculated one from the Alexandria database"}, "ground_state": {"method": "r²SCAN", "program": "our DFT code", "energy_above_hull_meV_per_atom": 29, "magnetic_order": "ferromagnetic", "kind_of_order_is_decided_in_this_method": false}, "notes_on_the_results": {"notes": ["The remaining notes are on the crystal's structure and ground state.", "The magnetic order is undecided, since the lowest states are too close to rank with confidence."]}, "run_times": {"this_property": ["Our DFT code, r²SCAN single point with Bader charges (6 atoms, 10×10×10 k-mesh, spin-polarised): 69 s on 4 vCPUs (Intel Xeon)."]}}